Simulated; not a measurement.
{"formula": "TaSn2", "space_group": "Fddd", "property": "surface energy and work function", "of": {"face": "(0 1 1)", "termination": "Sn, with Ta at 0.35 Å beneath it as cut"}, "method": {"name": "r²SCAN on a slab", "program": "dft", "known_error": "In our r²SCAN tests, work functions were 0.2 eV too low on average and up to 0.7 (37 faces of 16 crystals), and five elements' mean surface energies within 21% of measurement; compounds' are untested."}, "notes": ["The surface stress is rough: in our test on one face of a metal, it went from 0.8 to 1.9 N/m with the mesh and the thickness.", "The cut breaks 29.3 Sn–Sn (3.27 to 3.63 Å), 13.0 Ta–Sn (2.87 to 2.94 Å) and 3.3 Ta–Ta (2.84 Å) bonds per nm², for the two new faces together.", "The slab is bare and stoichiometric. A learned potential (PET-OMat) chose its cut and starting positions, from which r²SCAN relaxed it. A reconstruction may have been missed, and no other thickness was tried.", "The values leave out spin–orbit coupling.", "The remaining notes are on the crystal's structure and ground state.", "r²SCAN puts grey tin, the reference for Sn, about 0.1 eV per atom too far below white tin, the metal (against the real difference in Mehl et al., arXiv:2010.07168). So a metal's formation energy can be about 0.1 eV too high for each Sn atom, as our fit to measured intermetallics also finds, with a wide scatter. That changes its energy above the hull only where elemental Sn is a competing phase."], "values": {"surface_energy_J_per_m2": 1.11, "work_function_eV": 4.3, "tensile_surface_stress_averaged_over_directions_N_per_m": 1.4, "outer_atoms_move_out_from_slab_middle_A": {"Sn": 0.08}}, "structure": {"origin_choice": 2, "cell": {"a": 5.68, "b": 9.809, "c": 19.26}, "sites": [["Ta", "16g", 0.125, 0.125, 0.2526], ["Sn", "16f", 0.125, 0.2928, 0.125], ["Sn", "16g", 0.125, 0.125, 0.5436]], "relaxed_in": "r²SCAN", "starting_structure": "a measured one from the Crystallography Open Database", "slab": {"atoms": 36, "thickness_A": 13.1, "surface_cell": {"a": 5.68, "b": 10.81, "gamma": 90.0}}}, "ground_state": {"method": "r²SCAN", "program": "dft", "energy_above_hull_meV_per_atom": 47, "magnetic_order": "none"}, "notes_on_the_results": {"notes": ["Another cut of this face gives 1.15 J/m²."]}, "run_times": {"this_property": ["The learned potential PET-OMat, first guess at the structure, which DFT may not use (12 atoms): 10 s on 4 vCPUs (AMD EPYC).", "The learned potential PET-OMat, screening and relaxations of candidate slabs, 3 runs (at most 112 atoms): from 32 s (1 face) to 3.0 min (14 faces) on 16 vCPUs, summing to 5.3 min.", "r²SCAN relaxation in a fixed cell, 6 runs (cell with vacuum): from 3.1 min (36 atoms, 28 k-points, 5 steps) to 15 min (36 atoms, 28 k-points, 6 steps) on 16 vCPUs, summing to 47 min.", "r²SCAN single point, 9 runs: from 37 s (12 atoms, 750 k-points) to 7.2 min (36 atoms, 60 k-points, cell with vacuum) on 16 vCPUs, summing to 17 min.", "Together these used 18 vCPU-hours.", "These runs were for 6 cuts of its faces together."]}}